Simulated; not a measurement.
{"formula": "Ca3Pd2Ga9", "space_group": "Immm", "property": "optical response and colour of a metal", "method": {"name": "r²SCAN", "program": "dft", "known_error": "In our tests on 21 metals, its reflectance near 633 nm missed the measured one by 4 percentage points in the median, but by 19 to 28 in copper, TiN and AuAl₂, and in an earlier test by 38 in VN."}, "notes": ["The spectrum is that of independent particles, without local fields or spin–orbit coupling. The free electrons' damping isn't calculated, but taken as 0.1 eV. The transitions between bands are smeared by 0.1 eV, and their lifetimes, which would smooth peaks and dips, are left out.", "A reflectance is a flat surface's at normal incidence, and the colour is that of its mirror reflection in daylight. They and ε are means over polarisations. The film is free-standing and has that mean ε, and the sunlight is AM1.5G. The sphere is far smaller than the wavelength, and a value for a range is a mean over photon energy.", "The lowest plasmon is taken as the first energy at which ε₁ rises through zero with an ε₂ under 2, or under 5 if that zero is sharp. The strongest peak of energy loss can lie far higher. Over 8 eV ε₁ often grazes zero, so the plasmon can be many eV wide, and another zero could have counted. Its energy hasn't been tested against measurement."], "values": {"unscreened_plasma_energy_of_free_electrons_eV": 3.87, "least_unscreened_plasma_energy_over_polarisations_eV": 3.54, "polarisation_of_plasmon_and_onset": "along a", "lowest_plasmon_eV": 13.87, "interband_onset_eV": null, "reflectance_percent": {"450 nm": 58, "550 nm": 61, "633 nm": 63, "650 nm": 63}, "permittivity_at_633_nm": {"ε1": -6.2, "ε2": 30}, "interband_ε2": {"0.5 eV": 39, "0.75 eV": 31, "1 eV": 34, "1.25 eV": 32, "1.5 eV": 33, "2 eV": 28, "3 eV": 15, "5 eV": 6.7}, "plasmonic_quality_−ε1/ε2_at_633_nm": 0.21, "colour_CIELAB": {"L*": 82, "a*": 1, "b*": 3, "C*": 3}, "sunlight_absorbed_by_an_opaque_piece_percent": 40, "daylight_through_a_10_nm_film_percent": 18, "width_of_hyperbolic_range_eV": 0.0, "absorption_of_a_small_sphere_in_water_um2_per_um3": {"400 to 700 nm": 13, "700 to 1350 nm": 3.9}, "mean_interband_ε2_from_800_to_2500_nm": 33}, "structure": {"cell": {"a": 4.255, "b": 9.679, "c": 12.514}, "sites": [["Ca", "2a", 0, 0, 0], ["Ca", "4i", 0, 0, 0.301], ["Pd", "4h", 0, 0.1866, 0.5], ["Ga", "2d", 0.5, 0, 0.5], ["Ga", "8l", 0, 0.2807, 0.1354], ["Ga", "8l", 0, 0.3654, 0.3419]], "relaxed_in": "r²SCAN", "starting_structure": "a calculated one from the Open Quantum Materials Database"}, "ground_state": {"method": "r²SCAN", "program": "dft", "energy_above_hull_meV_per_atom": 2, "magnetic_order": "none"}, "notes_on_the_results": {"notes": ["The free electrons' plasma energy is 3.87 eV (4.4 along a, 3.7 along b and 3.5 along c). The plasmon is given for light polarised along a, where the crystal conducts best. That polarisation's ε₁ first rises through zero at 0.72 eV, but with an ε₂ of 34 that is too damped to count as a plasmon. The lowest zero that is sharp, or has little loss, is the plasmon at 13.87 eV.", "For light polarised along a, the ε₂ of the transitions between bands is already over 1 at 0.3 eV, the lowest energy that is looked at, so no onset is given. A clear window, in which it stays under 1 just above the plasmon, is looked for only where the plasmon lies under 5 eV.", "At 633 nm, by axis, ε is −0.02 + 24i along a, −13 + 36i along b and −5.2 + 30i along c. Depending on the polarisation, it reflects 56% along a, 70% along b and 63% along c, a contrast of 13 points by the unrounded values.", "The absorption of a small sphere of it in water has no strong, clear peak between 0.5 and 5 eV, but rises to 81 μm² per μm³ by 5 eV. The sphere's plasmon needs ε₁ near −3.5 and a small ε₂.", "From 0.51 eV to 0.79 eV, ε₁ is negative for one polarisation and positive for another, and that is the widest of several such stretches. But to count as hyperbolic it has to be larger in size than ε₂ in both, and no such range is 0.05 eV wide. Within that stretch it comes nearest at 0.71 eV, where ε is −0.73 + 34i along a, −8.1 + 31i along b and 9.5 + 40i along c."]}, "run_times": {"this_property": ["r²SCAN single point with independent-particle optics (14 atoms, 288 k-points, 144-point k-mesh for the optics, 194 bands, k·p interpolation between the k-points): 57 s on 16 vCPUs (AMD EPYC)."]}}